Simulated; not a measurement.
{"what": "The passage of one Cu atom through monolayer 1H-WS₂ with one S vacancy in the upper face.", "series": ["Metals through monolayer 1H-WS₂ with one S vacancy in the upper face (the metal changes)", "Cu through openings in monolayer 1H-WS₂ (the opening changes)", "Cu through sheets with one chalcogen vacancy in the upper face (the sheet changes)"], "method": "Plane-wave PAW DFT in our DFT code, with a smooth cutoff about 450 eV, Gaussian smearing of 0.01 eV, a dipole correction and a search for lower electronic states at each minimum and top. Structures, and every value that names no other method, are from r²SCAN+rVV10 on Γ alone, at its own lattice constant. The values of HSE06+rVV10, rev-vdW-DF2, RPBE are single points at those structures, and not their own minima or saddles. HSE06's rVV10 has our DFT code's own fitted damping. RPBE has no dispersion. Each value under energies includes the change that r²SCAN+rVV10 gave on a Γ-centred 3×3 k-mesh. The periodic cell is neutral, with one guest, and the sheet free-standing, with no substrate, metal film or field. Energies are static, with no zero-point or thermal terms, and with collinear spin and no spin–orbit coupling.", "search": "The learned potential PET-MAD-S 1.6 proposed the structures: it dropped the atom on up to ten spots of each face (or of one, where they're alike) and put it at 16 random places in the sheet, all within 2.4 Å of the defect's middle, and relaxed 14 ways through, of which 2 had their minima relaxed in DFT. The minima and tops given here were then relaxed in r²SCAN+rVV10, with every atom free and the cell fixed, the tops by a climbing elastic band. The atom was also dropped into the widest channel in r²SCAN+rVV10 itself. The path is the lowest over all those hops, which may be joined through copies by symmetry. Hops that looked far lower than the highest weren't climbed. No path was tried on which the atom stays behind in place of one of the sheet's, so a lower route may exist.", "lab_check": "The barriers are unchecked, as we found no measured one for a metal's passage through a known opening. Against related measurements, mostly on supported sheets or bulk crystals, r²SCAN+rVV10 missed two of our marks. Taking a top under the free atom's energy plus 0.3 eV as passable, it gave 4 of 5 reported outcomes (3 of them inferred with DFT's help), but not the only one that was blocked, Au at bilayer silica. For K on graphene it gave a binding 46% (0.46 eV) stronger, and a height just over 7% lower, than those on graphite, against marks of 25% and 7%. It met our marks on 6 bond lengths in graphene's holes (1.2% off on average; 4 are EXAFS fits of N-doped carbon powders) and on adatoms' sites and magnetism (5 of 6 right, but not Co's site).", "known_errors": "The search can miss a lower path or minimum. A second one, with other random starts and twice the effort, moved 5 of 58 random cases' barriers by over 0.1 eV: one down by 0.4 eV (53%), and four up by 8 to 14%. Another learned potential led DFT to a barrier over 0.1 eV lower in 2 of 27 (by 4 to 5%), and to such a deeper minimum in 1 of 28 (by 7% of its binding). Cells about twice as large moved 10 barriers by 0.05 eV on average (1.5% of their mean, but 45% of the smallest), and their binding energies by up to 7%, though the cases that depend most on the k-mesh weren't among them. In 4 cases VASP, on the same structures, differed by up to 0.02 eV in the barrier (at most 8%) and up to 0.13 eV in the binding energy (29% of that one).", "definitions": "A minimum counts if the guest has pulled none of the sheet's atoms from its place and lies within 3.2 Å of the defect's axis, or else only where no other was found. A landing is the lowest such one that an atom dropped from that side relaxed into, which can lie within the sheet, or at which the proposed paths stopped at over 2.1 Å from the middle on that side, if the way from there has the same top. A barrier is the path's top over that landing, so it leaves out the energy to get away again afterwards. The binding energy is the free atom's and the empty sheet's, less that of the deepest minimum that counts, which needn't lie on the path. A height is over the sheet's middle plane, as that lies about the atom. The solid metal is fcc Cu.", "empty_sheet": {"cell": "W27S53", "unstrained_lattice_constant_A": 3.17, "faces_are_alike": false, "widest_straight_channel_radius_to_the_nuclei_A": 1.76, "cell_moment_muB": {"r²SCAN+rVV10": 0.0, "HSE06+rVV10": 0.0, "rev-vdW-DF2": 0.0, "RPBE": 0.0}, "highest_filled_and_lowest_empty_level_from_the_upper_vacuum_eV": {"r²SCAN+rVV10": [-5.93, -4.42], "HSE06+rVV10": [-6.2, -4.24]}, "about": "This is the lowest form that was found from starts near the plain cut. One whose atoms have hopped to other sites could be lower.", "largest_move_as_the_opening_relaxed_A": 0.14}, "free_atom_moment_muB": {"r²SCAN+rVV10": 1.0, "HSE06+rVV10": 1.0, "rev-vdW-DF2": 1.0, "RPBE": 1.0}, "energies": {"barrier_from_above_eV": {"r²SCAN+rVV10": 5.57, "HSE06+rVV10": 5.76, "rev-vdW-DF2": 5.62, "RPBE": 5.84}, "barrier_from_below_eV": {"r²SCAN+rVV10": 4.33, "HSE06+rVV10": 4.49, "rev-vdW-DF2": 4.32, "RPBE": 4.61}, "binding_energy_eV": {"r²SCAN+rVV10": 3.11, "HSE06+rVV10": 2.84, "rev-vdW-DF2": 2.68, "RPBE": 2.03}, "top_over_the_free_atom_eV": {"r²SCAN+rVV10": 2.46, "HSE06+rVV10": 2.92, "rev-vdW-DF2": 2.94, "RPBE": 3.81}, "deepest_minimum_over_the_solid_metal_eV": {"r²SCAN+rVV10": 1.03}, "top_over_the_solid_metal_eV": {"r²SCAN+rVV10": 6.6}, "deepest_minimum_over_an_adatom_on_the_perfect_sheet_eV": {"r²SCAN+rVV10": -1.66, "HSE06+rVV10": -1.88, "rev-vdW-DF2": -1.57, "RPBE": -1.49}, "top_over_an_adatom_on_the_perfect_sheet_eV": {"r²SCAN+rVV10": 3.91, "HSE06+rVV10": 3.88, "rev-vdW-DF2": 4.05, "RPBE": 4.35}}, "agreement": {"barrier_from_above": "The 4 functionals span 0.27 eV (5% of r²SCAN+rVV10's value), and agree on the sign.", "binding_energy": "The 4 functionals span 1.08 eV (35% of r²SCAN+rVV10's value), and agree on the sign.", "top_over_the_free_atom": "The 4 functionals span 1.35 eV (55% of r²SCAN+rVV10's value), and agree on the sign."}, "rates": {"about": "log₁₀ of the passages a second of an atom at the upper landing, by Arrhenius's law with an assumed, and not calculated, attempt frequency of 10¹³ per second. It leaves out getting away on the far side, and the atom's leaving by easier ways.", "at_100_C": {"r²SCAN+rVV10": -62.2, "HSE06+rVV10": -64.8, "rev-vdW-DF2": -62.9, "RPBE": -65.9, "spread_in_decades": 3.6}, "at_400_C": {"r²SCAN+rVV10": -28.7, "HSE06+rVV10": -30.1, "rev-vdW-DF2": -29.1, "RPBE": -30.7, "spread_in_decades": 2.0}}, "landing_from_above": {"height_A": 1.81, "nearest_neighbours_A": {"W": [2.58, 2.58, 2.58]}, "guest_hirshfeld_moment_muB": 0.13, "guest_bader_charge_e": 0.08, "largest_move_of_a_sheet_atom_A": 0.11, "cell_moment_muB": {"r²SCAN+rVV10": 1.0, "HSE06+rVV10": 1.0, "rev-vdW-DF2": 1.0, "RPBE": 1.0}, "highest_filled_and_lowest_empty_level_from_the_upper_vacuum_eV": {"r²SCAN+rVV10": [-4.84, -4.45], "HSE06+rVV10": [-5.16, -4.29]}}, "landing_from_below": {"height_A": -2.71, "nearest_neighbours_A": {"S": [2.22, 2.22, 2.22], "W": [2.69]}, "guest_hirshfeld_moment_muB": 0.06, "guest_bader_charge_e": 0.56, "largest_move_of_a_sheet_atom_A": 0.12, "cell_moment_muB": {"r²SCAN+rVV10": 1.0, "HSE06+rVV10": 1.0, "rev-vdW-DF2": 1.0, "RPBE": 1.0}, "highest_filled_and_lowest_empty_level_from_the_upper_vacuum_eV": {"r²SCAN+rVV10": [-4.91, -4.31], "HSE06+rVV10": [-5.19, -4.15]}}, "top_of_the_path": {"height_A": -0.25, "nearest_neighbours_A": {"S": [2.17, 2.4], "W": [2.36, 2.45, 2.75, 2.9]}, "guest_hirshfeld_moment_muB": 0.14, "guest_bader_charge_e": 0.09, "sheet_bonds_opened": ["S–W from 2.38 to 4.18 Å"], "sheet_bonds_made": ["S–W from 4.08 to 2.57 Å", "S–W from 4.02 to 2.59 Å"], "largest_move_of_a_sheet_atom_A": 1.49, "cell_moment_muB": {"r²SCAN+rVV10": 1.0, "HSE06+rVV10": 1.0, "rev-vdW-DF2": 1.0, "RPBE": 1.0}, "highest_filled_and_lowest_empty_level_from_the_upper_vacuum_eV": {"r²SCAN+rVV10": [-5.54, -5.14], "HSE06+rVV10": [-5.79, -4.99]}, "energy_of_bending_the_sheet_alone_eV": 6.35}, "path": {"about": "From above to below, in r²SCAN+rVV10, without the finer mesh. Energies count from the landing from above, and the images' include the smearing's entropy.", "steps": [{"minimum_eV": 0.0, "height_A": 1.81, "nearest_neighbours_A": {"W": [2.58, 2.58, 2.58]}}, {"hop": "climbed", "top_eV": 5.5, "images_height_A": [1.81, 1.35, 0.69, -0.25, -0.91, -1.1, -1.95, -2.48, -2.71], "images_eV": [0.0, 1.74, 4.85, 5.5, 5.22, 5.07, 3.72, 2.26, 1.24], "images_cell_moment_muB": [1.0, 1.0, 1.0, 1.0, 1.0, 1.0, 1.0, 1.0, 1.0]}, {"minimum_eV": 1.24, "height_A": -2.71, "nearest_neighbours_A": {"S": [2.22, 2.22, 2.22], "W": [2.69]}}], "crosses_this_far_from_the_axis_A": 1.1, "higher_paths_tops_eV": [5.53]}, "structures": {"about": "Cartesian positions in Å, from r²SCAN+rVV10, of the guest and of 24 of the sheet's atoms about its way.", "cell": [[14.265, 8.236, 0.0], [-14.265, 8.236, 0.0], [0.0, 0.0, 17.0]], "empty": ["W 3.14 -1.81 -0.03", "S 4.72 -2.72 1.56", "W 1.51 0.87 -0.09", "S 3.07 0.00 1.52", "S 3.16 0.02 -1.60", "W 4.73 0.92 0.00", "W -1.51 0.87 -0.09", "S 0.00 0.00 -1.70", "S -1.54 2.66 1.52", "S -1.60 2.73 -1.60", "W 0.00 3.63 -0.03", "S 1.54 2.66 1.52", "S 1.60 2.73 -1.60", "W 3.16 3.64 0.00", "S 4.74 2.74 1.58", "W -3.14 -1.81 -0.03", "S -1.54 -2.66 1.52", "S -1.56 -2.75 -1.60", "W 1.57 -4.56 0.00", "W 0.00 -1.75 -0.09", "S 1.54 -2.66 1.52", "S 1.56 -2.75 -1.60", "S -3.07 0.00 1.52", "S -3.16 0.02 -1.60"], "landing_from_above": ["Cu 0.07 -0.03 1.75", "W 3.14 -1.81 -0.02", "S 4.72 -2.73 1.56", "W 1.58 0.96 -0.09", "S 3.09 0.02 1.53", "S 3.19 0.00 -1.61", "W 4.74 0.92 0.00", "W -1.54 0.88 -0.05", "S 0.01 -0.01 -1.63", "S -1.53 2.69 1.55", "S -1.59 2.73 -1.58", "W 0.01 3.64 -0.03", "S 1.57 2.72 1.54", "S 1.60 2.78 -1.62", "W 3.17 3.67 -0.01", "S 4.75 2.75 1.56", "W -3.15 -1.83 -0.03", "S -1.58 -2.71 1.54", "S -1.60 -2.78 -1.62", "W 1.57 -4.56 0.00", "W -0.05 -1.84 -0.09", "S 1.53 -2.68 1.53", "S 1.59 -2.76 -1.60", "S -3.10 -0.02 1.55", "S -3.16 0.01 -1.59"], "landing_from_below": ["Cu 1.63 0.94 -2.82", "W 3.14 -1.82 -0.04", "S 4.71 -2.72 1.56", "W 1.57 0.91 -0.13", "S 3.08 0.02 1.49", "S 3.26 -0.03 -1.66", "W 4.75 0.93 -0.02", "W -1.54 0.84 -0.09", "S -0.04 -0.02 -1.72", "S -1.53 2.64 1.52", "S -1.61 2.73 -1.60", "W -0.01 3.63 -0.04", "S 1.55 2.66 1.49", "S 1.60 2.84 -1.66", "W 3.18 3.66 -0.02", "S 4.74 2.74 1.55", "W -3.15 -1.82 -0.04", "S -1.55 -2.66 1.54", "S -1.58 -2.77 -1.60", "W 1.57 -4.56 0.01", "W -0.05 -1.76 -0.09", "S 1.52 -2.65 1.52", "S 1.56 -2.76 -1.60", "S -3.08 -0.02 1.54", "S -3.19 0.02 -1.60"], "top_of_the_path": ["Cu 1.09 0.08 -0.34", "W 3.17 -1.92 -0.02", "S 4.75 -2.78 1.58", "W 2.71 1.73 0.13", "S 3.20 -0.11 1.61", "S 3.18 -0.03 -1.52", "W 4.98 0.65 0.07", "W -1.58 0.71 -0.22", "S -0.29 -0.29 -1.97", "S -1.48 2.50 1.46", "S -1.50 2.70 -1.60", "W 0.03 3.69 0.01", "S 1.61 3.06 1.71", "S 1.68 3.05 -1.56", "W 3.13 4.16 0.09", "S 4.61 2.68 1.58", "W -3.25 -1.90 -0.12", "S -1.66 -2.74 1.45", "S -1.79 -2.95 -1.75", "W 1.53 -4.57 -0.04", "W -0.24 -1.97 -0.29", "S 1.40 -2.65 1.42", "S 1.58 -2.82 -1.66", "S -3.08 -0.10 1.45", "S -3.27 -0.05 -1.68"]}, "run_times": ["relaxation with r²SCAN+rVV10 in our DFT code (3 atoms): 5 s on 8 vCPUs (AMD EPYC).", "starting structures, relaxed by the learned potential PET-MAD-S 1.6 (80 atoms): 53 s on 4 vCPUs (AMD EPYC).", "r²SCAN+rVV10 relaxations in our DFT code, with searches for lower electronic states, 20 runs (80 to 81 atoms): 63 to 213 s each on 16 vCPUs (AMD EPYC).", "a search for resting places and paths, by the learned potential PET-MAD-S 1.6 (81 atoms): 910 s on 8 vCPUs (AMD EPYC).", "r²SCAN+rVV10 climbing elastic band in our DFT code, with a search for lower electronic states at its top, 2 runs (81 atoms): 513 to 862 s each on 16 vCPUs (AMD EPYC).", "single points in our DFT code, with searches for lower electronic states, by r²SCAN+rVV10, rev-vdW-DF2, RPBE, 5 runs (1 to 81 atoms): 31 to 374 s each on 16 vCPUs (AMD EPYC).", "HSE06+rVV10 single point in our DFT code, started from r²SCAN+rVV10's, with searches for lower electronic states, 5 runs (1 to 81 atoms): 22 to 40 s each on one H200.", "single points in our DFT code, with searches for lower electronic states, by r²SCAN+rVV10 (80 atoms): 184 s on 16 vCPUs (AMD EPYC).", "r²SCAN+rVV10 relaxation of the solid metal in our DFT code (1 atoms): 8 s on 8 vCPUs (AMD EPYC)."]}